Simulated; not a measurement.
{"formula": "Mg3B7O13Br", "space_group": "F-43c", "property": "lattice thermal conductivity", "of": {"temperature_K": 300}, "method": {"name": "the phonons' Boltzmann equation with three-phonon, four-phonon and isotope scattering, and wave-like tunnelling between branches, on forces from r²SCAN", "program": "The DFT code, phono3py 4.13 and FourPhonon 1.3, with our own scripts for the force constants", "known_error": "In our tests near 300 K, some in PBEsol, crystals that were too anharmonic for this method or had imaginary modes came out at 0.3 to 4 times the measured value."}, "notes": ["The crystal is taken as perfectly ordered, and any mixing of its elements on one kind of site, as in a solid solution, would usually lower the conductivity, and greatly if their masses differ widely.", "Wavevectors q are in the reciprocal axes of the conventional cell.", "The remaining notes are on the crystal's structure and ground state.", "The gap in r²SCAN is typically 20 to 30% too narrow, by our tests."], "caution": "Some of these results are doubtful; see the notes after them.", "structure": {"cell": {"a": 12.076}, "sites": [["Mg", "24c", 0, 0.25, 0.25], ["B", "24d", 0.25, 0, 0], ["B", "32e", 0.0803, 0.0803, 0.0803], ["O", "8a", 0, 0, 0], ["O", "96h", 0.0199, 0.0978, 0.1806], ["Br", "8b", 0.25, 0.25, 0.25]], "relaxed_in": "r²SCAN", "starting_structure": "a calculated one from the Materials Project"}, "values": {"conductivity_W_per_m_K": null}, "ground_state": {"method": "r²SCAN", "program": "dft", "energy_above_hull_meV_per_atom": 0, "magnetic_order": "none"}, "notes_on_the_results": {"notes": ["The conductivity isn't settled, since at 300 K the calculated widths of its phonons are on average 17.9% of their frequencies, counting none as over 100%, and we trust this perturbation theory only up to 8%. The fitted force constants give no imaginary phonon.", "The solution itself came to 1.66 W/(m K), as a mean over directions. That and the figures below may be far off, and count as no values. In our tests, crystals that were too anharmonic mostly came out at 0.4 to 0.9 times their measured conductivities, but CuI at 4 times. The force constants were fitted to the forces in 30 randomly displaced supercells, with Born charges found by perturbation theory with r²SCAN.", "The heat capacity is 2.43 MJ/(m³ K). In displacements as large as classical thermal motion's, the cubic forces are 10% of the harmonic ones. The strongest bonds set that figure, which says little of a loosely held atom. Over all the modes, most of which carry little heat, the phonons' widths are on average 17.9% of their frequencies. Four-phonon collisions make 10% of the scattering of those that carry the heat.", "Half of the heat is carried by phonons below 272 cm⁻¹, and nine tenths below 846, in a spectrum that reaches 1292. Half is carried by free paths of over 0.97 nm, in modes that hold 8.2% of the heat capacity. Half is carried by phonons that are faster than 2.5 km/s, and half by those that live longer than 0.35 ps. These medians follow whichever modes still carry the heat, so more scattering can raise them.", "By frequency, in steps of 100 cm⁻¹ from zero, the shares of the heat are 15, 24, 13, 8, 3, 6, 7, 10, 6 and 4%, with 3% above 1000. By branch, counted from the lowest at each wavevector, the first 6 carry 1, 1, 3, 3, 0 and 0%, and the other 138 together 92%.", "These are the 8 modes with the largest shares of the heat on this mesh of 125 wavevectors, each with its number of equivalent wavevectors, its frequency, speed and lifetime, and their joint share: branch 9 at q = (1/5, 1/5, 1/5), ×8, 94 cm⁻¹, 7.3 km/s, 0.34 ps, 3.9%; branch 16 at q = (3/5, 1/5, 1/5), ×24, 197 cm⁻¹, 4.9 km/s, 0.25 ps, 2.2%; branch 11 at q = (3/5, 3/5, 1/5), ×24, 153 cm⁻¹, 3.4 km/s, 0.38 ps, 1.8%; branch 11 at q = (4/5, 2/5, 0), ×24, 149 cm⁻¹, 3.1 km/s, 0.45 ps, 1.7%; branch 20 at q = (4/5, 2/5, 0), ×24, 217 cm⁻¹, 3.9 km/s, 0.30 ps, 1.6%; branch 3 at q = (2/5, 0, 0), ×6, 65 cm⁻¹, 4.8 km/s, 0.44 ps, 1.5%; branch 4 at q = (2/5, 0, 0), ×6, 65 cm⁻¹, 4.8 km/s, 0.44 ps, 1.5%; branch 7 at q = (3/5, 1/5, 1/5), ×24, 96 cm⁻¹, 3.0 km/s, 0.37 ps, 1.5%. The modes nearest Γ also stand for the longer waves that the mesh misses, so their shares, and those of the lowest frequencies, depend on the mesh.", "It would be 7% higher without four-phonon scattering, 1% higher with one isotope of each element, and the same by relaxation times, which treat every collision as resisting the flow. Tunnelling between modes gives 68% of it, or 1.1 W/(m K), which is left out of the shares of the heat above. In grains of 100 nm, whose walls scatter every phonon, it is 1.65 W/(m K), or 99% as much. That includes 1.1 W/(m K) of tunnelling, which was calculated again with the walls' scattering added to the modes' widths. Of the heat in those grains, tunnelling aside, half is carried below 272 cm⁻¹ and nine tenths below 846, and the lowest three branches carry 5%. Tunnelling isn't calculated again for the mean values without four-phonon scattering and with one isotope of each element, but is held at 1.1 W/(m K).", "By the fitted force constants, the lowest optical mode at Γ is 21 cm⁻¹, with 63% of its kinetic energy on Mg and 33% on Br; and the lowest mode of the waves that double the cell, at X, is 24 cm⁻¹, moving the atoms mostly across the wavevector, with 54% of its kinetic energy on Mg and 38% on Br. Under 40 cm⁻¹ the fit can be off by tens of cm⁻¹, and can hide a weak instability. A mode can be low because its atoms are heavy, so these shares needn't show which atom is held most loosely.", "At 300 K its phonons are strongly damped. Heat then also shifts their frequencies, which is left out, and can change the value by a third or more.", "In its harmonic spectrum, by frozen waves, a mode at Γ or on the zone's boundary is too soft, beside the calculation's noise, to be sure of its frequency or that it's real."]}, "run_times": {"this_property": ["Drawing of randomly displaced supercells: 3 s on 4 vCPUs (AMD EPYC).", "r²SCAN single point, 34 runs: from 5 s (144 atoms, 2 k-points) to 59 s (192 atoms, 2×2×2 k-mesh) on 16 vCPUs, summing to 9.2 min.", "r²SCAN DFPT permittivity and Born charges with their ground state (48 atoms, 3×3×3 k-mesh, further k-points of its own for the field's response): 16 s on 16 vCPUs (Intel Xeon).", "phono3py and FourPhonon, phonon Boltzmann transport with three-phonon scattering and randomly sampled four-phonon processes, after a fit of force constants to given forces (48 atoms, 125 three-phonon q-points): 3.4 min on 16 vCPUs (Intel Xeon).", "Together these used 3.4 vCPU-hours."]}}